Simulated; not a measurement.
{"formula": "InSn4Te5", "space_group": "R-3m", "property": "electric field gradients and quadrupole couplings", "method": {"name": "r²SCAN+rVV10", "program": "dft", "known_error": "In our tests on 74 crystals, 83 quadrupole couplings of various elements lay typically 10% from the measured ones, and within 25% four times in five, though small ones can be far off."}, "notes": ["Spin–orbit coupling is left out, which can move the gradients at and beside In, Sn and Te. In our tests it moved some heavy elements' by next to nothing, and Bi's in Bi₂Se₃ by over half."], "caution": "Some of these results are doubtful; see the notes after them.", "values": {"sites": null}, "structure": {"cell": {"a": 4.444, "c": 54.664}, "sites": [["In", "3a", 0, 0, 0], ["Sn", "6c", 0, 0, 0.2003], ["Sn", "6c", 0, 0, 0.3991], ["Te", "3b", 0, 0, 0.5], ["Te", "6c", 0, 0, 0.0999], ["Te", "6c", 0, 0, 0.3002]], "relaxed_in": "r²SCAN+rVV10", "starting_structure": "a calculated one from the Alexandria database"}, "ground_state": {"method": "r²SCAN+rVV10", "program": "dft", "energy_above_hull_meV_per_atom": 17, "magnetic_order": "none"}, "notes_on_the_results": {"notes": ["The gradients are for atoms at rest. Vzz is the tensor's principal value of largest size, in 10²¹ V/m², and η its asymmetry. C_Q is the size of eQVzz/h, for ¹¹⁵In, which has spin 9/2 and Q = +772 mb (Stone, IAEA, INDC(NDS)-0833, 2021). A site's number counts its element's sites in the structure's order. None is given as a value, since a gradient at In didn't settle.", "The gradient at In didn't settle, since its Vzz of about +0.08 changes by 0.06 on a coarser mesh of k-points.", "Vzz at other sites: Sn1 −0.06, Sn2 −0.33, Te1 +0.41, Te2 +0.66, Te3 +0.25. Vzz at Sn1 and Te3 is unsure, since it changes much with the k-points.", "At another element's site that isn't called unsure, a coarser mesh of k-points may change the gradient by up to a quarter, or by 0.04 × 10²¹ V/m² where it is small."]}, "run_times": {"this_property": ["r²SCAN+rVV10 single point with electric field gradients, 2 runs (10 atoms): 13 s (675 k-points) and 24 s (1,568 k-points) on 16 vCPUs (AMD EPYC)."]}}